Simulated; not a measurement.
{"subject": "Diffusion of one Hf adatom at a B step (with a triangular microfacet) of Ag(111)", "series": ["Adatoms at a B step (with a triangular microfacet) of Ag(111), in which the adatom changes", "Hf adatoms at a B step (with a triangular microfacet) of metals' close-packed faces, in which the substrate's metal changes"], "substrate": "The cell has Ag₉₆ and one adatom, in 11.53 × 13.52 Å at 90°, and is 25.5 Å high. It was cut from the fcc crystal (a = 4.077 Å in r²SCAN+rVV10), with close-packed rows along x, and its lowest 48 atoms are held. The slab is the vicinal (3 3 2) face, whose straight steps have no kinks and lie only five or six rows apart. The clean slab was relaxed in each semilocal method, also from one random shake, which found nothing lower by over 0.02 eV. No other reconstruction was tried, whatever the real face does.", "method": {"r²SCAN+rVV10": "Plane-wave PAW in the DFT code, with a cutoff of 450 eV (the middle of a smooth one), 3 × 3 k-points centred on Γ, Gaussian smearing of 0.15 eV extrapolated to zero, and a dipole correction. Spin is collinear, with a free moment. Each site and saddle is converged to 0.03 eV/Å on DFT's own forces, and each saddle's DFT curvature along its path is negative or nearly zero, unless a doubt says otherwise. Forces had an SCF tolerance of 1e-6 eV an atom, which is looser than the default. Each energy had the default, and the program's search for lower electronic states.", "PBEsol": "Converged in the same way at its own lattice constant (-0.6%), with a cutoff of 420 eV. Its points began at r²SCAN+rVV10's, and it had no search of its own for other sites or paths.", "RPBE": "Converged in the same way at its own lattice constant (+3.3%), with a cutoff of 420 eV. r²SCAN+rVV10's points didn't give its barriers, so it had a search of its own, from those paths.", "search": "The learned potential PET-MAD-S v1.6.0 and then PET-OMat-S v1.0.0, corrected to this case's 44 r²SCAN+rVV10 points, proposed the structures. From 19 unlike places it found 4 sites and traced 5 paths between sites, and 1 exchange with one surface atom, of which DFT followed the lowest if it came within about 0.6 eV of the hops. Every energy here is DFT's, but which sites a saddle joins, and the stability of each point in other directions, rest on that corrected potential.", "left_out": "The energies have no zero-point or thermal part, and no spin–orbit coupling. The cell is neutral, and the surface has no defects but those named."}, "known_errors": ["Against 5 measured barriers along steps, r²SCAN+rVV10's median error is 35% (0.27 eV), and against 10 measured Ehrlich–Schwoebel barriers it is 0.15 eV (120% of their mean size), with 0.68 eV the worst. PBEsol's are 39% and 136%, and RPBE's 30% and 98%. Always guessing the median measured value would err by 18% and 0.05 eV (44%), so both miss our marks. It was noticed afterwards that one measured descent probably counts from a trap at the step's brink. Counted so, r²SCAN+rVV10's median error falls to 0.10 eV (85%), which still misses. Real steps have kinks, at which descent can be easier. On flat faces, mostly of metals, r²SCAN+rVV10's barriers have a median error of 26% against 87 measurements, which misses our mark of 20%.", "Against 26 measured adsorption energies of metal atoms, nearly all on metals, r²SCAN+rVV10's median error is 26% (0.53 eV; always guessing the measured median gives 15%), and it binds too strongly in 21. That misses our mark of 10%.", "A harder search from other starts, begun on another potential, was made for 7 random cases of this sort (1 slower one had not ended, and may do worse). It changed none of 27 barriers by over 0.03 eV, and 1 more had a value in only one of the searches. Rearranged structures are only met by chance, and it met one over 0.1 eV below the usual search's lowest in none of those cases.", "In 4 random cases at steps, one more layer with a finer k-mesh and more vacuum changed barriers by a mean of 0.02 eV (4% of their mean size) and at most 0.05 eV, and adsorption energies by a mean of 0.01 eV (1% or less of their mean size) and at most 0.01 eV. It changed one case's Ehrlich–Schwoebel barriers by more, from +0.09 to -0.06 eV by a hop, and from -0.07 to -0.16 by exchange. Wider terraces weren't tried. "], "meanings": "An adsorption energy is from the clean slab and the free atom, and is negative where the atom binds. The terrace's hop runs along the step, between the first and second rows behind the edge's own. A barrier for descending counts from the lowest site at the brink, or from the terrace's if the brink has none. An Ehrlich–Schwoebel barrier is the descent's saddle less that of the terrace's hop. In an exchange the adatom takes the place of an atom of the edge, and pushes it out to the step's foot. Exchange on the terrace and along the foot isn't covered, though on some (100) faces it is the terrace's easier move.", "doubts": ["Some of these results are doubtful; see the notes after them."], "energies_eV": {"barrier for hopping on the terrace": {"r²SCAN+rVV10": 0.05, "PBEsol": 0.029, "RPBE": 0.038}, "barrier for hopping along the step's foot": {"r²SCAN+rVV10": 0.366, "PBEsol": 0.35, "RPBE": 0.119}, "barrier for descending by a hop": {"r²SCAN+rVV10": 0.776, "PBEsol": 0.946, "RPBE": 0.733}, "barrier for descending by exchange": {"r²SCAN+rVV10": 0.064, "PBEsol": 0.051, "RPBE": 0.041}, "adsorption energy at the step's foot": {"r²SCAN+rVV10": -4.379, "PBEsol": -5.035, "RPBE": -3.525}, "adsorption energy in the rearranged structure": {"r²SCAN+rVV10": -5.057}}, "agreement_between_methods": ["The barrier for hopping along the step's foot spans 0.247 eV among these 3 methods, or 89% of their mean size.", "The adsorption energy at the step's foot spans 1.510 eV among these 3 methods, or 35% of their mean size.", "Of descent by a hop and descent by exchange, descent by exchange is lower in r²SCAN+rVV10, PBEsol and RPBE.", "They agree on the sign of each energy that more than one of them gives."], "rates_per_second": {"about": "At 25, 100, 250 and 400 °C, for crossing one copy of that saddle from the site that its barrier counts from, by transition-state theory with no tunnelling or recrossing. Every method takes r²SCAN+rVV10's prefactors, which treat the adatom alone, on a held slab, as a quantum harmonic oscillator. The prefactors haven't been checked against measurements, and an error of 0.1 eV in a barrier changes a rate 49-fold at 25 °C and 5.6-fold at 400 °C.", "hopping on the terrace": {"prefactor": "1.4e12, 1.4e12, 1.4e12, 1.4e12 (from vibrations of 1.1, 2.3 and 3.3 THz at the site, and 1.8 and 3.2 THz across the saddle)", "note": "The barrier is under 3 kT from 25 °C in r²SCAN+rVV10, PBEsol and RPBE. The motion is then no longer by separate hops, and the rate is only a scale.", "r²SCAN+rVV10": "2.0e11, 3.0e11, 4.6e11, 5.9e11", "PBEsol": "4.5e11, 5.7e11, 7.4e11, 8.5e11", "RPBE": "3.2e11, 4.3e11, 6.0e11, 7.3e11", "fastest_over_slowest": "2.3, 1.9, 1.6, 1.4"}, "hopping along the step's foot": {"prefactor": "1.7e12, 1.7e12, 1.7e12, 1.7e12 (from vibrations of 1.8, 2.8 and 3.0 THz at the site, and 2.7 and 3.4 THz across the saddle)", "note": "The barrier is under 3 kT from 250 °C in RPBE. The motion is then no longer by separate hops, and the rate is only a scale.", "r²SCAN+rVV10": "1.1e6, 1.9e7, 5.0e8, 3.0e9", "PBEsol": "2.0e6, 3.1e7, 7.1e8, 4.0e9", "RPBE": "1.6e10, 4.1e10, 1.2e11, 2.1e11", "fastest_over_slowest": "1.5e4, 2.2e3, 2.4e2, 71"}, "descending by a hop": {"prefactor": "1.2e12, 1.2e12, 1.2e12, 1.2e12 (from vibrations of 1.1, 2.3 and 3.3 THz at the site, and 2.2 and 2.9 THz across the saddle)", "r²SCAN+rVV10": "9.5e-2, 4.1e1, 4.2e4, 1.9e6", "PBEsol": "1.3e-4, 2.1e-1, 9.6e2, 1.0e5", "RPBE": "5.1e-1, 1.6e2, 1.1e5, 4.0e6", "fastest_over_slowest": "4.0e3, 7.5e2, 1.1e2, 39"}, "descending by exchange": {"prefactor": "1.4e12, 1.4e12, 1.4e12, 1.4e12 (assumed to be that for hopping on the terrace, so these rates may be tenfold off or more)", "note": "The barrier is under 3 kT from 25 °C in r²SCAN+rVV10, PBEsol and RPBE. The motion is then no longer by separate hops, and the rate is only a scale.", "r²SCAN+rVV10": "1.2e11, 1.9e11, 3.4e11, 4.6e11", "PBEsol": "1.9e11, 2.9e11, 4.5e11, 5.8e11", "RPBE": "2.8e11, 3.9e11, 5.6e11, 6.9e11", "fastest_over_slowest": "2.4, 2, 1.7, 1.5"}}, "sites_and_saddles_in_r²SCAN+rVV10": {"terrace site": {"nearest_neighbours_A": "2 Ag at 2.62, 1 Ag at 2.95, 1 Ag at 2.96", "distance_beyond_the_edge's_row_A": -4.94, "height_over_the_edge's_row_A": 2.02, "most_displaced_atom_of_the_slab": "Ag, by 0.22 Å", "adatom's_Bader_charge_e": 1.03, "adatom's_Hirshfeld_moment_muB": 0.95, "cell's_moment_muB": 1.12, "change_in_the_work_function_eV": -0.49, "atoms_around_the_adatom_A": "Hf 0.00 0.00 0.00; Ag -1.62 0.36 -2.02; Ag 1.62 0.36 -2.02; Ag 0.00 2.65 -1.30; Ag 0.00 -2.03 -2.16; Ag -2.89 -2.11 -2.29; Ag 2.89 -2.11 -2.29; Ag -2.89 2.78 -1.44; Ag 2.90 2.78 -1.44"}, "saddle on the terrace": {"energy_over_the_terrace_site_eV": 0.05, "nearest_neighbours_A": "1 Ag at 2.64, 1 Ag at 2.67, 1 Ag at 2.72", "distance_beyond_the_edge's_row_A": -3.3, "height_over_the_edge's_row_A": 2.05, "most_displaced_atom_of_the_slab": "Ag, by 0.16 Å", "adatom's_Bader_charge_e": 1.0, "adatom's_Hirshfeld_moment_muB": 1.01, "cell's_moment_muB": 1.06, "change_in_the_work_function_eV": -0.52, "adatom's_rough_share_of_the_motion_along_the_path": 0.7, "atoms_around_the_adatom_A": "Hf 0.00 0.00 0.00; Ag 1.38 1.27 -1.86; Ag -0.21 -1.35 -2.29; Ag -1.68 1.20 -1.77; Ag 2.65 -1.24 -2.12; Ag -0.18 3.55 -1.40; Ag -3.06 -1.25 -2.17"}, "saddle of the descent by a hop": {"energy_over_the_terrace_site_eV": 0.776, "nearest_neighbours_A": "2 Ag at 2.62", "distance_beyond_the_edge's_row_A": 0.96, "height_over_the_edge's_row_A": 1.76, "most_displaced_atom_of_the_slab": "Ag, by 0.18 Å", "adatom's_Bader_charge_e": 0.84, "adatom's_Hirshfeld_moment_muB": 1.19, "cell's_moment_muB": 1.36, "change_in_the_work_function_eV": -0.52, "adatom's_rough_share_of_the_motion_along_the_path": 0.96, "atoms_around_the_adatom_A": "Hf 0.00 0.00 0.00; Ag -1.61 -0.66 -1.95; Ag 1.61 -0.66 -1.95; Ag 0.00 -3.02 -2.20; Ag 0.00 0.71 -3.87; Ag -4.36 -0.64 -1.88; Ag 4.36 -0.64 -1.88; Ag -2.91 -3.10 -2.23; Ag 2.91 -3.10 -2.23"}, "saddle of the descent by exchange": {"energy_over_the_terrace_site_eV": 0.064, "nearest_neighbours_A": "1 Ag at 2.63, 1 Ag at 2.64, 1 Ag at 2.70", "distance_beyond_the_edge's_row_A": -1.67, "height_over_the_edge's_row_A": 1.95, "most_displaced_atom_of_the_slab": "Ag, by 0.21 Å", "adatom's_Bader_charge_e": 1.03, "adatom's_Hirshfeld_moment_muB": 0.93, "cell's_moment_muB": 1.03, "change_in_the_work_function_eV": -0.47, "adatom's_rough_share_of_the_motion_along_the_path": 0.44, "atoms_around_the_adatom_A": "Hf 0.00 0.00 0.00; Ag 1.54 -0.50 -2.07; Ag -1.60 -0.48 -2.04; Ag -0.04 2.19 -1.59; Ag -0.03 -2.83 -2.31; Ag 2.79 1.94 -1.58; Ag -2.87 1.95 -1.58"}, "site at the step's foot": {"nearest_neighbours_A": "1 Ag at 2.69, 2 Ag at 2.77, 2 Ag at 2.81", "distance_beyond_the_edge's_row_A": 2.41, "height_over_the_edge's_row_A": -0.16, "most_displaced_atom_of_the_slab": "Ag, by 0.21 Å", "adatom's_Bader_charge_e": 1.27, "adatom's_Hirshfeld_moment_muB": 0.54, "cell's_moment_muB": 0.65, "change_in_the_work_function_eV": -0.22, "atoms_around_the_adatom_A": "Hf 0.00 0.00 0.00; Ag 0.00 -1.12 -2.45; Ag 1.47 1.42 -1.87; Ag -1.47 1.42 -1.87; Ag 1.44 -2.41 -0.21; Ag -1.43 -2.41 -0.21; Ag -2.87 -1.02 -2.23; Ag 2.87 -1.02 -2.23; Ag 0.00 3.80 -1.41"}, "saddle along the step's foot": {"energy_over_the_terrace_site_eV": -0.658, "nearest_neighbours_A": "1 Ag at 2.62, 1 Ag at 2.63, 2 Ag at 2.81", "distance_beyond_the_edge's_row_A": 2.28, "height_over_the_edge's_row_A": -0.2, "most_displaced_atom_of_the_slab": "Ag, by 0.40 Å", "adatom's_Bader_charge_e": 1.22, "adatom's_Hirshfeld_moment_muB": 0.48, "cell's_moment_muB": 0.59, "change_in_the_work_function_eV": -0.16, "adatom's_rough_share_of_the_motion_along_the_path": 0.8, "atoms_around_the_adatom_A": "Hf 0.00 0.00 0.00; Ag 0.00 1.70 -2.00; Ag 0.00 -2.63 -0.02; Ag 1.42 -0.93 -2.23; Ag -1.42 -0.93 -2.23; Ag -2.77 -2.21 -0.16; Ag 2.78 -2.21 -0.16; Ag -2.82 1.47 -1.72; Ag 2.83 1.47 -1.72"}, "rearranged structure": {"energy_over_the_terrace_site_eV": -1.702, "nearest_neighbours_A": "1 Ag at 2.80, 1 Ag at 2.82, 2 Ag at 2.86, 2 Ag at 2.87, 1 Ag at 2.88, 1 Ag at 2.90", "distance_beyond_the_edge's_row_A": 0.04, "height_over_the_edge's_row_A": -0.0, "most_displaced_atom_of_the_slab": "Ag, by 2.89 Å, with its neighbours 1 Ag at 2.76, 1 Ag at 2.79, 1 Ag at 2.82, 1 Ag at 2.85, 1 Hf at 2.86 Å", "adatom's_Bader_charge_e": 1.52, "adatom's_Hirshfeld_moment_muB": 0.0, "change_in_the_work_function_eV": 0.0, "atoms_around_the_adatom_A": "Hf 0.00 0.00 0.00; Ag 0.00 -1.17 -2.54; Ag -1.45 1.33 -2.02; Ag 1.55 2.36 0.42; Ag 1.43 -2.46 -0.31; Ag -1.43 -2.47 -0.31; Ag 1.45 1.28 -2.13; Ag -2.88 -0.06 0.02; Ag 2.89 -0.06 0.09; Ag 2.88 -1.19 -2.52; Ag -2.87 -1.19 -2.54; Ag 0.00 3.74 -1.54"}}, "clean_surface": {"work_function_eV": {"r²SCAN+rVV10": 4.37, "PBEsol": 4.46, "RPBE": 4.12}}, "free_atom": {"moment_muB": {"r²SCAN+rVV10": 2.0, "PBEsol": 2.0, "RPBE": 2.0}}, "notes_on_the_results": {"doubts": ["r²SCAN+rVV10 converged on a lower saddle than the one given, which the search's last paths don't include, so it may have missed a lower route.", "The search met a structure in which the atom has gone beneath the surface, or displaced or reacted with its atoms, and which is 0.68 eV lower in r²SCAN+rVV10 and 0.81 eV lower in RPBE. So any barriers are those of a metastable adatom. In r²SCAN+rVV10 that structure is the exchange's end.", "The separate search in RPBE gave a lower barrier for hopping along the step's foot. Its saddle isn't quite r²SCAN+rVV10's, so the difference may be a missed path's, and not the functional's."]}, "run_times": ["r²SCAN+rVV10 relaxation of a bulk metal in the DFT code (1 atoms): 8 s on 8 vCPUs (AMD EPYC).", "r²SCAN+rVV10 relaxation of a clean slab (96 atoms): 615 s on 16 vCPUs (AMD EPYC).", "search for sites and paths on the learned potential PET-MAD-S v1.6.0 (97 atoms): 429 s on 8 vCPUs (Intel Xeon).", "r²SCAN+rVV10 single points that steer the search in the DFT code, 9 runs (97 atoms): 19 to 36 s each on one H100.", "search for sites and paths on the learned potential PET-OMat-S v1.0.0, corrected to the DFT points so far, 8 runs (97 atoms): 146 to 1,095 s each on 8 vCPUs (AMD EPYC, Intel Xeon).", "r²SCAN+rVV10 points that settle a minimum, and its search for lower states, in the DFT code, 5 runs (97 atoms): 45 to 77 s each on one H100.", "r²SCAN+rVV10 points that settle a saddle, and its search for lower states, in the DFT code, 6 runs (97 atoms): 60 to 229 s each on one H100.", "r²SCAN+rVV10 single point of a clean slab, with the search for lower states, in the DFT code (96 atoms): 610 s on 16 vCPUs (AMD EPYC).", "r²SCAN+rVV10 states of a free atom in the DFT code (1 atoms): 61 s on 8 vCPUs (AMD EPYC).", "r²SCAN+rVV10 single points for the adatom's vibrations in the DFT code, 5 runs (97 atoms): 57 to 68 s each on one H100.", "PBEsol relaxation of a bulk metal in the DFT code (1 atoms): 8 s on 8 vCPUs (AMD EPYC).", "PBEsol relaxation of a clean slab, 2 runs (96 atoms): 49 to 337 s each on 16 vCPUs (AMD EPYC).", "PBEsol single point of a clean slab, with the search for lower states, in the DFT code (96 atoms): 371 s on 16 vCPUs (AMD EPYC).", "PBEsol states of a free atom in the DFT code (1 atoms): 22 s on 8 vCPUs (AMD EPYC).", "PBEsol points that settle a minimum, and its search for lower states, in the DFT code, 4 runs (97 atoms): 40 to 55 s each on one H100.", "PBEsol points that settle a saddle, and its search for lower states, in the DFT code, 5 runs (97 atoms): 49 to 93 s each on one H100.", "RPBE relaxation of a bulk metal in the DFT code (1 atoms): 8 s on 8 vCPUs (AMD EPYC).", "RPBE relaxation of a clean slab, 2 runs (96 atoms): 40 to 499 s each on 16 vCPUs (AMD EPYC).", "RPBE single point of a clean slab, with the search for lower states, in the DFT code (96 atoms): 484 s on 16 vCPUs (AMD EPYC).", "RPBE states of a free atom in the DFT code (1 atoms): 27 s on 8 vCPUs (AMD EPYC).", "RPBE points that settle a minimum, and its search for lower states, in the DFT code, 5 runs (97 atoms): 34 to 52 s each on one H100.", "RPBE points that settle a saddle, and its search for lower states, in the DFT code, 5 runs (97 atoms): 55 to 88 s each on one H100.", "RPBE single points that steer the search in the DFT code, 3 runs (97 atoms): 13 to 20 s each on one H100."]}